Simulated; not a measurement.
{"formula": "Co2NiPd", "space_group": "P4/nmm", "property": "magnetic ground state among collinear orders", "method": {"name": "r²SCAN", "program": "dft", "known_error": "On metals of V to Ni other than oxides and halides in our tests, it told rightly whether a magnet has a net moment or is an antiferromagnet in 82 of 96, made strong magnets' net moments 14% too large on average, and gave moments to 13 of 22 that have no magnetic order. Its competing phases and elements may have used any of our builds. Put on one zero, their energies agreed within 0.13 meV per atom in nine of ten, but about one magnetic run in fifty ended in another state."}, "notes": ["The moments are spins alone, and a site's is that within a sphere whose radius is about 0.4 of its atom's shortest bond.", "A label such as Co1 counts that element's sites, in the structure's order.", "Moments that are too large can reverse the polarisation's sign, as they do in iron.", "r²SCAN puts the magnetic metals Cr, Fe and Co too low in energy beside many of their compounds, so one that has been made can seem unstable, most of all where that element is among its competing phases.", "In our tests r²SCAN made most magnetic metals' net moments too large, a few by over half. A weak moment can be several times too large, and even a large one may not be real."], "caution": "Some of these results are doubtful; see the notes after them.", "values": {"magnetic_order": "ferromagnetic", "kind_of_order_is_decided_in_this_method": true, "net_moment_μB_per_formula_unit": 4.86, "magnetisation_T": 1.2, "site_moments_μB": {"Co1": 1.98, "Co2": 2.12, "Ni": 0.82, "Pd": 0.27}, "spin_polarisation_at_fermi_level_percent": -63, "list_of_orders": [{"order": "parallel spins", "energy_meV_per_magnetic_atom": 0}, {"order": "spins opposed in none of the Co1–Co1 pairs at 2.43 Å, none of the Co1–Ni pairs at 2.48 Å and all of the Co2–Co2 pairs at 6.23 Å", "energy_meV_per_magnetic_atom": 7.8}, {"order": "spins opposed in none of the Co1–Co1 pairs at 2.43 Å, all of the Co1–Ni pairs at 2.48 Å and none of the Co2–Co2 pairs at 6.23 Å (0.2 μB on Ni)", "energy_meV_per_magnetic_atom": 71}, {"order": "spins opposed in all of the Co1–Co1 pairs at 2.43 Å, none of the Co1–Ni pairs at 2.48 Å and none of the Co2–Co2 pairs at 6.23 Å", "energy_meV_per_magnetic_atom": 104}]}, "structure": {"origin_choice": 2, "cell": {"a": 2.572, "c": 14.329}, "sites": [["Co", "2c", 0.25, 0.25, 0.0565], ["Co", "2c", 0.25, 0.25, 0.2922], ["Ni", "2c", 0.25, 0.25, 0.826], ["Pd", "2c", 0.25, 0.25, 0.5759]], "relaxed_in": "r²SCAN", "starting_structure": "a calculated one from the Alexandria database"}, "ground_state": {"method": "r²SCAN", "program": "dft", "energy_above_hull_meV_per_atom": 64}, "notes_on_the_results": {"notes": ["By their coarse meshes of k-points, the list's energies can be several meV off.", "The polarisation is averaged over about 0.1 eV, and is negative since it favours the minority spin.", "This is the lowest state found from 25 collinear starts. The list's distances and energies, per Co or Ni atom, are from rougher runs with fewer k-points, on the structure relaxed from parallel spins. With the two compared states relaxed and with the full k-points, the best other state lies 8.3 meV per Co or Ni atom higher. The list leaves out further states, from +81 up."]}}